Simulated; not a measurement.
{"formula": "WMoO6", "space_group": "P2_1/c", "property": "electronic permittivity and Born charges", "method": {"name": "HSE06 perturbation theory, with the ions held, on the structure from r²SCAN", "program": "dft", "known_error": "In our tests of HSE06 on 19 crystals without moments, the electronic permittivity was typically 2% from the measured one, and at worst 35% too low."}, "notes": ["The indices and the reflectance, at normal incidence, hold well below the gap and above the vibrations, and the polarisability is by Clausius and Mossotti's relation. A single permittivity is a mean over directions, and the single index and the reflectance follow from the mean electronic permittivity. The principal indices are listed lowest first, and the birefringence is their spread.", "Tensors have x along a and y in the plane of a and b, and a Born tensor is that of the atom at its site's listed position, with a row for each direction of the field. An element's sites are numbered in the structure's order.", "The values leave out spin–orbit coupling."], "caution": "Some of these results are doubtful; see the notes after them.", "structure": {"cell": {"a": 5.208, "b": 5.319, "c": 9.074, "beta": 125.02}, "sites": [["W", "2a", 0, 0, 0], ["Mo", "2d", 0.5, 0, 0.5], ["O", "4e", 0.1781, 0.2167, 0.4626], ["O", "4e", 0.2476, 0.7171, 0.4626], ["O", "4e", 0.3247, 0.0095, 0.2503]], "relaxed_in": "r²SCAN", "starting_structure": "a calculated one from the Materials Project"}, "values": {"electronic_permittivity": 8.16, "refractive_index": 2.86, "principal_refractive_indices": [2.832, 2.853, 2.883], "birefringence": 0.051, "reflectance_below_the_gap": 0.232, "electronic_polarisability_Å3_per_formula_unit": 17.3, "electronic_permittivity_tensor": [[8.02, 0, 0.01], [0, 8.31, 0], [0.01, 0, 8.14]], "born_charges_e": [{"site": "W", "mean": 13.18, "tensor": [[12.95, 1.47, -2.29], [-1.53, 13.45, -0.02], [2.23, 0.31, 13.14]]}, {"site": "Mo", "mean": 12.71, "tensor": [[12.52, 1.37, 2.13], [-1.44, 12.95, 0.02], [-2.05, -0.28, 12.67]]}, {"site": "O1", "mean": -4.32, "tensor": [[-5.56, 4.0, 0], [3.98, -5.75, -0.01], [-0.09, 0.04, -1.66]]}, {"site": "O2", "mean": -4.32, "tensor": [[-5.5, -3.96, 0.01], [-4.01, -5.81, -0.04], [-0.02, -0.02, -1.66]]}, {"site": "O3", "mean": -4.3, "tensor": [[-1.68, -0.14, 0.07], [0.16, -1.64, 0], [0.02, 0.01, -9.58]]}]}, "ground_state": {"method": "r²SCAN", "program": "dft", "energy_above_hull_meV_per_atom": 75, "magnetic_order": "none"}, "notes_on_the_results": {"notes": ["Those differ slightly, which adds to the error of any difference between the runs, and can by itself fail a check.", "The field's first k-mesh was too coarse, so HSE06's response is from a finer one.", "Where the gap without exact exchange is narrow or closed, as it is here, HSE06's electronic permittivity can be far off.", "The structure's stability wasn't tested in HSE06. In r²SCAN a vibration at Γ is imaginary, at 355i cm⁻¹.", "The remaining notes are on the crystal's structure and ground state.", "Another structure of this formula, one from our own calculations in space group Pmn2_1, lies 72 meV per atom below the crystal.", "At its size, the gap in r²SCAN is typically 20 to 40% too narrow, by our tests, and can be under half the real one."]}, "run_times": {"this_property": ["HSE06 single point (16 atoms, 36 k-points): 15 s on 16 vCPUs (AMD EPYC).", "HSE06 DFPT permittivity and Born charges with their ground state (16 atoms, 36 k-points): 20 min on 16 vCPUs (Intel Xeon).", "r²SCAN DFPT permittivity and Born charges with their ground state (16 atoms, 36 k-points): 1.7 min on 16 vCPUs (Intel Xeon).", "r²SCAN DFPT permittivity and Born charges with their ground state (16 atoms, 120 k-points, further k-points of its own for the field's response): 57 s on 16 vCPUs (AMD EPYC).", "HSE06 DFPT permittivity and Born charges with their ground state (16 atoms, 160 k-points, further k-points of its own for the field's response): 4.0 min on 32 vCPUs (Intel Xeon).", "Together these used 8.3 vCPU-hours."]}}